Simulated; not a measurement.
{"material": "amorphous LaYO₃ on monolayer WS₂", "family": "amorphous insulators on monolayer channels", "design": {"channel": "WS2", "host": "Y", "guest": "La", "share": 0.5, "nitrogen": 0}, "what": "band alignment of amorphous LaYO₃ and monolayer WS₂, as the mean of 16 stacks", "method": "A stack is periodic, with one perfect trigonal prismatic sheet of 12 formula units between the two faces of a film of the insulator. The film was melted and quenched alone by the learned potential PET-MAD, with every mass set to 25 u, and four hydrogens on each face, which extra anions balance (two H₂O in an oxide). Restraints kept it within 21 Å, the anions apart, and each hydrogen on an anion near its face. That potential, with D3's dispersion, laid the sheet on the film and set the stack's height. Then r²SCAN+rVV10 relaxed its atoms for up to about eight steps at Γ, and r²SCAN at one other k-point lined up the sheet and the film's middle by the potentials at their atoms. The insulator's edges are medians over 6 cells of the glass alone, which PET-MAD quenched and r²SCAN relaxed. They are from PBE0 with 1/ε∞ of exact exchange, in one snapshot of PET-MAD's zero-point and 300 K vibrations. The sheet is cut from the 2H crystal, as r²SCAN+rVV10 relaxes that. Its edges are the free sheet's in HSE06, each moved as spin–orbit coupling moves r²SCAN's. The code is our DFT code, but for the crystal, the spin–orbit shifts and the glass's ε∞, which are VASP's. The optical permittivity is from r²SCAN in VASP.", "check_against_measurements": {"summary": "This method failed its check, against 20 barriers for holes by photoemission on MoS₂ and WS₂ of one or more layers. A change of insulator was 1.31 eV off (root mean square), where 0.5 was allowed and predicting no change gives 1.28. The values were 1.0 eV off, and the worst, one each of TiO₂ and ZnO, 2.5 eV. Three changes of channel on silica were 0.95 eV off, against 0.57. Six conduction edges by internal photoemission were from 0.4 eV too low to 1.4 eV too high. These figures are from before hydrogen was tethered to the anions in the melt. The channel's gap, which the barrier for electrons subtracts, is unchecked, as are the density, the permittivity and the bonds.", "properties": {}}, "caveats": ["The barriers rest on the dipoles of the film's faces, which the potential and the assumed amount of hydrogen set, and the standard errors leave that out. The potential feels no long-range field, and nothing keeps a film unpolarised. So a stack's barriers are for the film's middle, between faces whose own can differ by 2 eV. An insulator that is grown on a sheet may meet it quite differently, and its screening of the sheet's gap isn't included.", "A stack has a gap if r²SCAN gives it over 0.3 eV at its one k-point. The others are averaged in, and the mean is unsound if they are the majority.", "By our own rule, a cell is partly crystallised if its cations' strongest Bragg peak is over half a perfect crystal's. Glassy ones have 0.15 to 0.4 of it, and some lie between.", "The hybrid's gaps of these glasses can miss those of real films by about 2 eV either way. Silica's is 9.9 eV against a measured 8.9 (Afanas'ev and Stesmans, 2000).", "The quick quench leaves defects in some films, such as molecules of water, or silicon with under four anions."], "against_photoemission": "This very pair wasn't compared. In the check's Y₂O₃ on monolayer WS₂, the barrier for holes is 1.40 eV below one group's measured value. This design may miss by another amount.", "percent_of_stacks_with_a_gap": 100.0, "channel_gap_ev": 2.09, "values": {"electron_barrier_ev": 3.255, "hole_barrier_ev": 0.04, "insulator_gap_ev": 5.385, "density_g_cm3": 5.471, "optical_permittivity": 3.926}, "standard_errors_of_sampling": {"electron_barrier_ev": 0.09, "hole_barrier_ev": 0.085, "insulator_gap_ev": 0.097, "density_g_cm3": 0.032, "optical_permittivity": 0.024}, "standard_deviation_between_stacks_ev": 0.275, "with_the_glass_edges_from": {"r2scan": {"electron_barrier_ev": 2.633, "hole_barrier_ev": -0.98}, "hse06": {"electron_barrier_ev": 2.931, "hole_barrier_ev": -0.29}, "dielectric_dependent_pbe0_at_rest": {"electron_barrier_ev": 3.287, "hole_barrier_ev": 0.141}}, "partly_crystallised_but_counted_with_the_rest": {"stacks": "7 of 16", "cells_of_the_glass": "0 of 6"}, "estimate_for_four_sheets": {"how": "No such stack was calculated. Four free sheets' edges are placed by the potentials at their outermost sheet's atoms, in the monolayer's line-up. They are from a 6×6 k-mesh, which can widen the gap by about 0.1 eV.", "electron_barrier_ev": 3.29, "hole_barrier_ev": 0.421, "channel_gap_ev": 1.674}, "definitions": "The barrier for holes is the channel's valence edge less the insulator's, and that for electrons is the insulator's conduction edge less the channel's. By our own rule, the glass's valence edge passes over one filled level for every 20 anions, which in oxides usually puts it 0.2 to 0.7 eV under the highest, and with nitrogen can put it further. Its conduction edge passes over up to as many empty levels that are spread over fewer than ten atoms.", "run_times": ["r²SCAN and HSE06 on the channel in our DFT code, 2 runs (3 to 12 atoms): 22 to 28 s each on 16 vCPUs (AMD EPYC, Intel Xeon).", "melt, quench and vibrations of the glass with PET-MAD, 6 runs (95 atoms): 1,310 to 1,797 s each on 4 vCPUs (AMD EPYC).", "r²SCAN relaxation of the glass in our DFT code, 6 runs (95 atoms): 314 to 618 s each on 16 vCPUs (AMD EPYC, Intel Xeon).", "levels of the glass in our DFT code, once with HSE06 and twice with dielectric-dependent PBE0, 6 runs (95 atoms): 247 to 301 s each on 16 vCPUs (AMD EPYC).", "melt and quench of the film with PET-MAD, 16 runs (117 atoms): 1,186 to 2,096 s each on 4 vCPUs (AMD EPYC).", "relaxation of the sheet on the film with PET-MAD and D3, 16 runs (153 atoms): 379 to 645 s each on 4 vCPUs (AMD EPYC).", "r²SCAN+rVV10 relaxation of the stack in our DFT code, 16 runs (153 atoms): 76 to 275 s each on 16 vCPUs (AMD EPYC, Intel Xeon)."]}